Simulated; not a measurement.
{"formula": "C8H16Br2S2Se", "space_group": "C2/c", "property": "spin–orbit splittings at the band edges", "method": {"name": "r²SCAN with spin–orbit coupling", "program": "dft", "known_error": "In our tests on 11 semiconductors with no atom heavier than tellurium, r²SCAN's split-off energies were typically 5% under the measured ones (in Carrier and Wei, arXiv:cond-mat/0403409), while its gaps are usually too narrow, and its spin splittings have had only one test against measurement (Sakano et al., arXiv:1205.3005)."}, "notes": ["The bands, and so the gap, were made self-consistent with spin–orbit coupling, with no atom moved.", "The crystal has an inversion, which with time reversal keeps every level twofold, so no band's spins are split.", "Coordinates of k are in the reciprocal axes of the conventional cell.", "The remaining notes are on the crystal's structure and ground state.", "In a crystal of molecules, the gap in r²SCAN+rVV10 was typically 35 to 45% narrower than by G₀W₀ in our tests."], "structure": {"cell": {"a": 15.807, "b": 9.274, "c": 9.285, "beta": 113.02}, "sites": [["C", "8f", 0.083, 0.3948, 0.1556], ["C", "8f", 0.1155, 0.3355, 0.0336], ["C", "8f", 0.1515, 0.3405, 0.3128], ["C", "8f", 0.1637, 0.1789, 0.2958], ["H", "8f", 0.0142, 0.3532, 0.1319], ["H", "8f", 0.0637, 0.3343, 0.9146], ["H", "8f", 0.0798, 0.5126, 0.1507], ["H", "8f", 0.1117, 0.1144, 0.3162], ["H", "8f", 0.1284, 0.3588, 0.4078], ["H", "8f", 0.1775, 0.3894, 0.0355], ["H", "8f", 0.2172, 0.3954, 0.342], ["H", "8f", 0.2318, 0.1399, 0.3703], ["Se", "4a", 0, 0, 0], ["S", "8f", 0.149, 0.1491, 0.0916], ["Br", "8f", 0.1108, 0.1911, 0.6773]], "relaxed_in": "r²SCAN+rVV10", "starting_structure": "a measured one from the Crystallography Open Database"}, "values": {"r²SCAN_gap_without_the_coupling_eV": 2.32, "r²SCAN_gap_with_the_coupling_eV": 2.31, "valence_top_at": "Γ", "conduction_bottom_at": "zone-boundary point k = (1, 0, 0)", "valence_spin_splitting_meV": 0, "valence_spin_splitting_coefficient_α_eV_Å": 0, "conduction_spin_splitting_meV": 0, "conduction_spin_splitting_coefficient_α_eV_Å": 0}, "ground_state": {"method": "r²SCAN+rVV10", "program": "dft", "energy_above_hull_meV_per_atom": 35, "magnetic_order": "none"}, "notes_on_the_results": {"notes": ["Without the coupling, the valence edge at Γ has three levels within 207 meV. With it, the second pair of levels there lies 172 meV lower than the first, and the third 201 meV lower. The closest fit to one threefold level has a split-off energy of under 1 meV. That doesn't count as a value, since the fit misses one of the levels by 3.5 meV.", "Without the coupling, the conduction edge isn't a threefold level that lies clear of the other bands, so it gets no split-off energy."]}, "run_times": {"this_property": ["r²SCAN single point, 2 runs (58 atoms): 9 s (18 k-points) and 46 s (60 k-points) on 16 vCPUs (Intel Xeon).", "r²SCAN single point with band energies, 2 runs (58 atoms, 18 k-points): 40 s (bands at 29 k-points) and 49 s (bands at 52 k-points) on 16 vCPUs (Intel Xeon).", "r²SCAN+SOC single point with band energies (58 atoms, 18 k-points, with a search for the band edges over many further k-points): 25 s on 16 vCPUs (Intel Xeon).", "Together these used 45 vCPU-minutes."]}}